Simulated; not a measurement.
{"formula": "Li3PSe4", "space_group": "P-43m", "property": "refractive index and optical absorption", "method": {"name": "r²SCAN+rVV10 by independent particles, moved to HSE06's gap, without excitons, local fields, phonons or spin–orbit coupling", "program": "dft", "known_error": "In our tests on 54 crystals with direct gaps over 1.2 eV, it missed the refractive index measured below the gap by 3% on average, while Abbe numbers were about a quarter too high, and absorption near the edge was often only half the measured."}, "notes": ["The onsets share the error of HSE06's gap. In our tests on 150 semiconductors to which it gave 1 to 4 eV, HSE06 missed the measured gap by 0.3 eV on average, and was up to about 1 eV too narrow in ionic ones.", "The remaining notes are on the crystal's structure and ground state.", "The gap in r²SCAN+rVV10 is typically 20 to 30% too narrow, by our tests."], "values": {"refractive_index_at_long_wavelengths": 1.9, "electronic_permittivity": 3.6, "refractive_index_at_589_nm": 1.96, "abbe_number": 20, "onset_of_direct_absorption_at_1_per_μm_eV": 3.81, "onset_above_band_gap_eV": 0.82, "onset_of_direct_absorption_at_10_per_μm_eV": 4.08, "direct_absorption_at_589_nm_per_μm": 0, "efficiency_of_an_ideal_solar_cell_0.5_μm_thick_by_direct_absorption_percent": 0.6}, "structure": {"cell": {"a": 6.195}, "sites": [["Li", "3c", 0, 0.5, 0.5], ["P", "1b", 0.5, 0.5, 0.5], ["Se", "4e", 0.2936, 0.2936, 0.2936]], "relaxed_in": "r²SCAN+rVV10", "starting_structure": "a calculated one from the Open Quantum Materials Database"}, "ground_state": {"method": "r²SCAN+rVV10", "program": "dft", "energy_above_hull_meV_per_atom": 57, "magnetic_order": "none"}, "notes_on_the_results": {"notes": ["Every transition is moved up by 0.71 eV, which makes the least direct gap 3.10 eV, as in HSE06. The band gap in HSE06 is 2.99 eV, and without phonons nothing is absorbed between the two.", "The transition across r²SCAN+rVV10's least direct gap, at R, is forbidden or nearly so: its Kane energy 2|p|²/m is under 0.01 eV. The first transition at that point whose mean Kane energy is 1 eV or more lies 1.34 eV higher.", "Direct absorption that is under 1 per μm, but can still matter in a thick piece, begins at the least direct gap of 3.10 eV.", "Up to 10 eV, the mean ε₂, smoothed by 0.1 eV, has 7 peaks, of which the lowest in energy and the most prominent are 0.93 at 4.1 eV, 4.6 at 5.8 eV, 8.9 at 7.9 eV and 7.2 at 9.5 eV.", "Sunlight (AM1.5G) offers 1.9 mA/cm² above the band gap of 2.99 eV, of which a film 500 nm thick on a mirror, with no reflection at its front, absorbs 0.2 by direct transitions. With only the radiative loss of a perfect absorber with that gap, a film's efficiency would be 0.6%.", "The remaining notes are on the crystal's structure and ground state.", "An estimate puts this formula's other structure higher. It rests on a stored DFT result in the DFT code's r²SCAN, shifted by a fit to the scale of the DFT code's r²SCAN+rVV10. Only the shift depends on a structure that a learned potential relaxed."]}, "run_times": {"this_property": ["HSE06 single point with band energies (8 atoms, 54 k-points, bands at 2 k-points): 12 s on 16 vCPUs (Intel Xeon).", "r²SCAN+rVV10 single point with independent-particle optics (8 atoms, 5×5×5 k-mesh, 82 bands, k·p interpolation between the k-points): 16 s on 4 vCPUs (AMD EPYC).", "r²SCAN+rVV10 single point with independent-particle optics (8 atoms, 5×5×5 k-mesh, 1 k-point for the optics, 16 empty bands): 11 s on 4 vCPUs (Intel Xeon).", "Together these used 5.0 vCPU-minutes."]}}